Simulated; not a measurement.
{"formula": "PbTi3O7", "space_group": "P2_1/m", "property": "point defect", "of": {"defect": "interstitial O"}, "method": {"name": "r²SCAN supercell at one k-point, searched from several starting structures in PBEsol, corrected for its size, and set against HSE06's band edges", "program": "VASP 6.6.1, with our DFT code for the band edges and the permittivity, and pydefect 0.10.1 for the correction", "known_error": "This sort of defect wasn't checked systematically, but donors' levels deeper than 0.1 eV were 0.4 eV from measured ones on average, and anion vacancies' 0.6 eV; formation energies were 0.5 eV off for Schottky and Frenkel pairs, nearly all in halides, and a like calculation of neutral oxygen vacancies was 0.8 eV off."}, "notes": ["Charges from 0 to −2 were calculated, in a supercell of 88 atoms whose images lie 10.1 Å apart. There, at one mean-value k-point, away from Γ, VASP relaxed nine defect structures with PBEsol, and then, with r²SCAN, the best at each charge that the defect held. A relaxation stops, often at its first step in the second functional, once it is predicted to gain under 4 meV more in the first or 8 meV in the second, and that gain is counted. One that runs out of steps may have up to 50 meV left. The size correction (after Kumagai and Oba) uses a static permittivity of 32 to 65 by axis.", "The remaining notes are on the crystal's structure and ground state.", "The gap in r²SCAN is typically 20 to 30% too narrow, by our tests."], "values": {"host_band_gap_eV": 3.31, "stable_charges": [0, -2], "further_charges_may_be_stable": true, "transition_levels": [{"charges": "0/-2", "above_valence_band_eV": 1.4, "below_conduction_band_eV": 1.92}], "formation_energy_with_fermi_level_at_valence_band_top_eV": {"0": 2.43, "-1": 4.05, "-2": 5.22}, "formation_energy_with_fermi_level_in_mid_gap_eV": 1.91, "growth_for_these_energies": {"favours_the_defect": "most", "chemical_potentials_from_elements_at_0_K_eV": {"O": -1.1}, "in_equilibrium_with": ["O₂ gas at 1000 K and 1 bar"]}, "opposite_growth": {"chemical_potentials_from_elements_at_0_K_eV": {"O": -2.83}, "in_equilibrium_with": ["elemental Pb", "solid TiO₂ from the Materials Project"], "adds_to_formation_energy_eV": 1.73}, "capture_of_a_carrier": {"charge_before": 0, "captures": "electron", "zero_phonon_line_eV": 1.69, "relaxation_energy_eV": 0.96, "mean_phonon_energy_meV": 55, "huang_rhys_factor": 17.5, "classical_barrier_to_nonradiative_capture_eV": 0.14, "emission_peak_if_radiative_eV": 0.73, "emission_width_at_300_K_eV": 0.61}}, "structure": {"cell": {"a": 6.608, "b": 3.805, "c": 10.756, "beta": 98.2}, "sites": [["Pb", "2e", 0.0043, 0.25, 0.1503], ["Ti", "2e", 0.2537, 0.25, 0.6553], ["Ti", "2e", 0.5516, 0.25, 0.8986], ["Ti", "2e", 0.6942, 0.25, 0.5653], ["O", "2e", 0.2505, 0.25, 0.8237], ["O", "2e", 0.3556, 0.25, 0.4788], ["O", "2e", 0.4739, 0.25, 0.0732], ["O", "2e", 0.566, 0.25, 0.7143], ["O", "2e", 0.7444, 0.25, 0.383], ["O", "2e", 0.8324, 0.25, 0.9443], ["O", "2e", 0.9552, 0.25, 0.6291]], "relaxed_in": "r²SCAN", "starting_structure": "a calculated one from the Materials Project"}, "ground_state": {"method": "r²SCAN", "program": "our DFT code", "energy_above_hull_meV_per_atom": 0, "magnetic_order": "none"}, "notes_on_the_results": {"notes": ["Aligned by the mean electrostatic potential, HSE06's valence-band top lies 0.42 eV below r²SCAN's, and its conduction-band bottom 0.55 eV above r²SCAN's, whose gap is 2.35 eV with the supercell's settings. These values leave out spin–orbit coupling, which hardly changes the ground state's gap. Unless it is said below, a deep level stays put while those edges move, so its depth changes by that edge's shift.", "The level (0/−2) takes more than one electron at once (negative U), and there the charge −1 lies 0.23 eV higher.", "At a charge of −2, it has 2 Ti at 1.93 to 1.96 Å, 1 O at 2.21 Å and 1 Pb at 2.34 Å. At a charge of 0, it has 1 Pb at 2.09 Å, 2 Ti at 2.09 to 2.18 Å and 1 O at 2.26 Å.", "From its element at 0 K, whatever else that would form, it costs 1.10 eV less.", "At a charge of 0 the defect can capture an electron from the conduction-band bottom, which frees 1.69 eV. The atoms then move, by 2.0 amu^½ Å in mass-weighted distance, and give 0.96 eV to phonons, so the emission peaks at 0.73 eV. Of that relaxation, 0.24 eV is the correction for the cell's size, mostly for the ions' polarisation beyond it. The motion and its forces are only those within the cell. By the forces that set off that motion, the phonons' mean energy is 55 meV, and so the Huang–Rhys factor is 17. That makes the band 0.54 eV wide at half its height in the cold, and 0.61 eV at 300 K. The two states' parabolas cross 0.14 eV up, which is the classical barrier to capture without light. Any error in HSE06's gap passes into these energies. This capture is at the level (0/−1), 1.63 eV above the valence-band top and 1.69 eV below the conduction-band bottom. That isn't among the levels above, since the state at a charge of −1 misses being stable by 0.23 eV where it comes nearest. In that state, with one unpaired electron and 60% of the atoms' spin on two O and one Pb, it has 2 Ti at 2.01 to 2.05 Å, 1 O at 2.20 Å and 1 Pb at 2.22 Å. Stiff modes rule the phonons' mean energy, so the Huang–Rhys factor is a lower bound. The electron is taken from its band's edge, though by this method it first traps itself in this crystal, by perhaps 0.26 eV, which would lower the zero-phonon line by as much. In our tests in GaN, this method's emission peaks were 0.15 to 0.9 eV too low.", "No run was made at a positive charge, since the search stops where PBEsol shows no level of the defect's own for more holes, so such a state isn't ruled out.", "O₂ is taken as no richer than at 1000 K and 1 bar, and all else is at 0 K. With the Fermi level less than 0.70 eV below the conduction-band bottom its energy is below zero, so it would form until it had pushed the Fermi level back.", "Each charge's spin was chosen in PBEsol, at a k-point that splits degenerate levels, so a higher one may be the true one. Only its likeliest places were calculated, so a lower one may have been missed. Only the nearest neighbours are listed, so longer bonds may be left out. In such a compound of Pb and Ti, HSE06's gap may be too wide as well as too narrow, and the levels' depths err with it. The edges' error also passes into the formation energies of charged states, and of those with a shallow or localised carrier."]}, "run_times": {"this_property": ["Our DFT code, r²SCAN single point (22 atoms, 36 k-points): 9 s on 4 vCPUs (AMD EPYC).", "Our DFT code, HSE06 single point with band energies (22 atoms, 36 k-points, bands at 5 k-points): 2.2 min on 16 vCPUs (AMD EPYC).", "Our DFT code, r²SCAN single point with band energies (22 atoms, 80 k-points, bands at 4 k-points): 13 s on 4 vCPUs (AMD EPYC).", "Our DFT code, r²SCAN DFPT Γ-point phonons, permittivity and Born charges with their ground state (22 atoms, 60 k-points, further k-points of its own for the field's response): 64 s on 16 vCPUs (AMD EPYC).", "pydefect, finite-size charge corrections, 15 runs: 2 to 7 s each on 4 vCPUs (AMD EPYC), summing to 49 s.", "Its runs, timed or not, include those on the perfect crystal, and any on an element, but not those behind its hull of competing phases."]}}